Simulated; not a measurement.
{"formula": "TiTe2", "space_group": "P-3m1", "property": "electric field gradients and quadrupole couplings", "method": {"name": "r²SCAN+rVV10", "program": "dft", "known_error": "In our tests on 74 crystals, 83 quadrupole couplings of various elements lay typically 10% from the measured ones, and within 25% four times in five, though small ones can be far off."}, "notes": ["The gradients are for atoms at rest. Vzz is the tensor's principal value of largest size. A coupling is the size of eQVzz/h, for the isotope's tabulated quadrupole moment Q (Stone, IAEA, INDC(NDS)-0833, 2021).", "Spin–orbit coupling is left out, which can move the gradients at and beside Te. In our tests it moved some heavy elements' by next to nothing, and Bi's in Bi₂Se₃ by over half."], "caution": "Some of these results are doubtful; see the notes after them.", "values": {"sites": {"Ti": {"Vzz_1e21_V_per_m2": -2.76, "asymmetry": 0.0, "Vzz_axis": "along c", "isotope": "49Ti", "quadrupole_coupling_size_MHz": 16.5, "highest_NQR_line_MHz": 3.53}, "Te": {"Vzz_1e21_V_per_m2": -8.35, "asymmetry": 0.0}}}, "structure": {"cell": {"a": 3.78, "c": 6.622}, "sites": [["Ti", "1a", 0, 0, 0], ["Te", "2d", "1/3", "2/3", 0.2564]], "relaxed_in": "r²SCAN+rVV10", "starting_structure": "a measured one from the Crystallography Open Database"}, "ground_state": {"method": "r²SCAN+rVV10", "program": "dft", "energy_above_hull_meV_per_atom": 0, "magnetic_order": "none"}, "notes_on_the_results": {"notes": ["At Te, a coarser mesh of k-points may change the gradient by up to a quarter, or by 0.04 × 10²¹ V/m² where it is small.", "The remaining notes are on the crystal's structure and ground state.", "Only estimates put some other structures of this formula higher, so one may still be lower. They rest on stored DFT results in the DFT code's r²SCAN, shifted by a fit to the scale of the DFT code's r²SCAN+rVV10. Only the shift depends on structures that a learned potential relaxed."]}, "run_times": {"this_property": ["r²SCAN+rVV10 single point with electric field gradients, 2 runs (3 atoms): 6 s (6,292 k-points) and 20 s (14,739 k-points) on 16 vCPUs (AMD EPYC)."]}}